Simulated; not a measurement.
{"formula": "GeTa2O6", "space_group": "Cc", "property": "point defect", "of": {"defect": "As on Ge's site"}, "method": {"name": "r²SCAN supercell at one k-point, searched from several starting structures in PBEsol, corrected for its size, and set against HSE06's band edges", "program": "VASP 6.6.1, with our DFT code for the band edges and the permittivity, and pydefect 0.10.1 for the correction"}, "notes": ["Charges from +1 to −1 were calculated, in a supercell of 72 atoms whose images lie 10.4 Å apart. There, at one mean-value k-point, away from Γ, VASP relaxed nine defect structures with PBEsol, and then, with r²SCAN, the best at each charge that the defect held. A relaxation stops, often at its first step in the second functional, once it is predicted to gain under 4 meV more in the first or 8 meV in the second, and that gain is counted. One that runs out of steps may have up to 50 meV left. The size correction (after Kumagai and Oba) uses a static permittivity of 20 to 45 by axis.", "The remaining notes are on the crystal's structure and ground state.", "The gap in r²SCAN is typically 20 to 30% too narrow, by our tests."], "caution": "Some of these results are doubtful; see the notes after them.", "values": {"host_band_gap_eV": 3.3, "stable_charges": [1, 0, -1], "transition_levels": [{"charges": "+1/0", "above_valence_band_eV": 2.92, "below_conduction_band_eV": 0.38, "kind": "electron localised at the defect"}, {"charges": "0/-1", "above_valence_band_eV": 2.98, "below_conduction_band_eV": 0.32}], "formation_energy_with_fermi_level_at_valence_band_top_eV": {"+1": -0.88, "0": 2.04, "-1": 5.02}, "formation_energy_with_fermi_level_in_mid_gap_eV": 0.77, "growth_for_these_energies": {"favours_the_defect": "most", "chemical_potentials_from_elements_at_0_K_eV": {"As": -0.12, "Ge": 0.0}, "in_equilibrium_with": ["the phases into which the crystal would decompose, in its place", "elemental Ge", "solid GeAs from the Materials Project"]}, "unpaired_electrons": {"+1": 0, "0": 1, "-1": 0}, "capture_of_a_carrier": {"charge_before": 0, "captures": "hole", "zero_phonon_line_eV": 2.92, "relaxation_energy_eV": 0.54, "mean_phonon_energy_meV": 83, "huang_rhys_factor": 6.5, "classical_barrier_to_nonradiative_capture_eV": 2.6, "emission_peak_if_radiative_eV": 2.38, "emission_width_at_300_K_eV": 0.52}}, "structure": {"cell": {"a": 16.9, "b": 4.856, "c": 5.547, "beta": 90.03}, "sites": [["Ge", "4a", 0, 0.1912, 0], ["Ta", "4a", 0.1637, 0.2474, 0.3718], ["Ta", "4a", 0.3268, 0.2544, 0.0341], ["O", "4a", 0.0618, 0.0775, 0.2991], ["O", "4a", 0.1348, 0.4578, 0.6354], ["O", "4a", 0.2103, 0.0627, 0.0495], ["O", "4a", 0.2738, 0.436, 0.3448], ["O", "4a", 0.3502, 0.044, 0.7607], ["O", "4a", 0.4235, 0.4244, 0.0804]], "relaxed_in": "r²SCAN", "starting_structure": "a guess, made by putting other elements into another crystal's structure, and relaxing or resizing it with learned potentials"}, "ground_state": {"method": "r²SCAN", "program": "our DFT code", "energy_above_hull_meV_per_atom": 18, "magnetic_order": "none"}, "notes_on_the_results": {"notes": ["Aligned by the mean electrostatic potential, HSE06's valence-band top lies 0.33 eV below r²SCAN's, and its conduction-band bottom 0.34 eV above r²SCAN's, whose gap is 2.63 eV with the supercell's settings. These values leave out spin–orbit coupling, which narrows the ground state's gap by 0.05 eV. Unless it is said below, a deep level stays put while those edges move, so its depth changes by that edge's shift.", "At the level (+1/0) the electron is localised on a single Ta (one with 6 O neighbours). Its energy is taken from the orbital that it fills, in the distorted cell with that orbital empty, since r²SCAN would spread it out, and moves with the conduction-band bottom from r²SCAN to HSE06.", "At a charge of +1, it has 3 O at 1.78 to 1.85 Å, where Ge had 3 O at 1.88 to 2.04 Å. At a charge of −1, it has 2 O at 1.84 to 1.89 Å, where Ge had 3 O at 1.88 to 2.04 Å (of which 1 O is now 2.46 Å away), and lies 0.7 Å off the site. At a charge of 0 the defect has the localised electron. 52% of its orbital is on one Ta, with 11% on another Ta nearby. The first Ta's 6 bonds to O, of 1.85 to 2.15 Å, change by between −0.01 and +0.07 Å.", "These energies put the crystal 18 meV per atom above its competing phases of other formulas, which is within the functional's error, so it is taken as level with them, which narrows the chemical potentials' range or fixes them.", "At a charge of 0 the defect can capture a hole from the valence-band top, which frees 2.92 eV. The atoms then move, by 1.5 amu^½ Å in mass-weighted distance, and give 0.54 eV to phonons, so the emission peaks at 2.38 eV. Of that relaxation, 0.28 eV is the correction for the cell's size, mostly for the ions' polarisation beyond it. The motion and its forces are only those within the cell. By the forces that set off that motion, the phonons' mean energy is 83 meV, and so the Huang–Rhys factor is 6.5. That makes the band 0.50 eV wide at half its height in the cold, and 0.52 eV at 300 K. The two states' parabolas cross 2.6 eV up, which is the classical barrier to capture without light. Any error in HSE06's gap passes into these energies. Stiff modes rule the phonons' mean energy, so the Huang–Rhys factor is a lower bound. The hole is taken from its band's edge, though by this method it first traps itself in this crystal, by 0.78 eV, which would lower the zero-phonon line by as much. In our tests in GaN, this method's emission peaks were 0.15 to 0.9 eV too low.", "By this method an electron also traps itself in the perfect crystal, by 0.18 eV, so no more than the rest of its depth binds it to the defect.", "O₂ is taken as no richer than at 1000 K and 1 bar, and all else is at 0 K. With the Fermi level less than 0.88 eV above the valence-band top its energy is below zero, so it would form until it had pushed the Fermi level back.", "By this method, the last electron at a charge of −1 is bound hardly more deeply, if at all, than one that traps itself in the perfect crystal, which gains 0.18 eV with its self-interaction avoided. So it may belong or pass to the host, and that charge may not be stable. The charge 0 is stable by only 0.03 eV, which is within this method's error, so it may not be stable at all. Only the nearest neighbours are listed, so longer bonds may be left out. In such a compound of Ta, HSE06's gap may be too wide as well as too narrow, and the levels' depths err with it. The edges' error also passes into the formation energies of charged states, and of those with a shallow or localised carrier."], "on_the_method": {"known_error": "Twenty donors' levels were 0.15 eV from measured ones on average, but the seven deeper than 0.1 eV were 0.4 off and the worst 1.4; formation energies were 0.5 eV off for Schottky and Frenkel pairs, nearly all in halides, and a like calculation of neutral oxygen vacancies was 0.8 eV off."}}, "run_times": {"this_property": ["Our DFT code, r²SCAN single point (18 atoms, 36 k-points): 17 s on 4 vCPUs (Intel Xeon).", "Our DFT code, HSE06 single point with band energies (18 atoms, 36 k-points, bands at 3 k-points): 93 s on 16 vCPUs (Intel Xeon).", "Our DFT code, r²SCAN single point with band energies (18 atoms, 100 k-points, bands at 4 k-points): 64 s on 4 vCPUs (Intel Xeon).", "Our DFT code, r²SCAN DFPT Γ-point phonons, permittivity and Born charges with their ground state (18 atoms, 72 k-points, further k-points of its own for the field's response): 71 s on 16 vCPUs (AMD EPYC).", "pydefect, finite-size charge corrections, 15 runs: 2 to 3 s each on 4 vCPUs, summing to 35 s.", "Its runs, timed or not, include those on the perfect crystal, and any on an element, but not those behind its hull of competing phases."]}}